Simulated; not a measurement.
{"formula": "HgC10N2H8Br2", "space_group": "Cmmm", "property": "Bader charges", "method": {"name": "r²SCAN+rVV10, with Bader's analysis of the density", "program": "our DFT code", "known_error": "In our tests on over 100 crystals, our DFT code's and VASP's mean charges of an element differed by 0.01 e in the median, and by about 0.3 e at most, in perchlorates, where our DFT code's match a calculation with all the electrons."}, "notes": ["Sites are numbered by element in the order of the structure's list, and are given only where an element's atoms differ by 0.05 e or more.", "A Bader charge is not an oxidation state: in a salt it's usually smaller, and in an alloy it also counts how the atoms share the space.", "Our own script averages the atoms' charges, and gives any maximum of the density on a bond between two like atoms of a non-metal or metalloid to those atoms.", "The values leave out spin–orbit coupling.", "The remaining notes are on the crystal's structure and ground state.", "The gap in r²SCAN+rVV10 is typically 20 to 30% too narrow, by our tests."], "structure": {"cell": {"a": 11.62, "b": 12.635, "c": 3.869}, "sites": [["N", "4g", 0.1966, 0, 0], ["H", "8p", 0.0846, 0.3289, 0], ["H", "8p", 0.203, 0.1625, 0], ["Hg", "2a", 0, 0, 0], ["C", "4g", 0.4364, 0, 0], ["C", "8p", 0.1263, 0.4055, 0], ["C", "8p", 0.2452, 0.4088, 0], ["Br", "4j", 0, 0.1703, 0.5]], "relaxed_in": "r²SCAN+rVV10", "starting_structure": "a measured one from the Crystallography Open Database"}, "values": {"mean_charges_e": {"N": -1.3, "H": 0.1, "Hg": 0.89, "C": 0.21, "Br": -0.59}, "charges_of_unlike_sites_e": {"C1": -0.01, "C2": -0.01, "C3": 0.54}, "mean_basin_volumes_Å3": {"N": 13.6, "H": 5.7, "Hg": 19.9, "C": 11.3, "Br": 36.7}}, "ground_state": {"method": "r²SCAN+rVV10", "program": "our DFT code", "energy_above_hull_meV_per_atom": 251, "magnetic_order": "none"}, "run_times": {"this_property": ["Our DFT code, r²SCAN+rVV10 single point with Bader charges (23 atoms, 150 k-points): 10 s on 16 vCPUs (AMD EPYC)."]}}